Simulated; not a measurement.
{"formula": "YTiMnGe2", "space_group": "I-4m2", "property": "altermagnetism and spin splitting", "method": {"name": "r²SCAN", "program": "dft", "known_error": "Its classing of a given order agreed with a second analysis for all 137 antiferromagnets in our tests, so it is as sure as the calculated order and structure."}, "notes": ["The remaining notes are on the crystal's structure and ground state.", "r²SCAN can give a metal moments that are too large, or that the real one lacks, and can choose the wrong order."], "structure": {"cell": {"a": 4.029, "c": 11.423}, "sites": [["Y", "2a", 0, 0, 0], ["Ti", "2c", 0, 0.5, 0.25], ["Mn", "2d", 0, 0.5, 0.75], ["Ge", "4e", 0, 0, 0.3894]], "relaxed_in": "r²SCAN", "starting_structure": "a calculated one from the Alexandria database"}, "values": {"is_altermagnet": false, "largest_spin_moment_within_a_sphere_μB": 3.39}, "ground_state": {"method": "r²SCAN", "program": "dft", "energy_above_hull_meV_per_atom": 54, "magnetic_order": "antiferromagnetic"}, "notes_on_the_results": {"notes": ["In the calculated order, spins are parallel out to 5.70 Å, and opposed in all of the Mn–Mn pairs at 6.38 Å and in none at 8.06 Å. The real crystal's pattern can be another.", "It isn't an altermagnet, since a translation takes one spin's atoms to the other's, which makes the two spins' bands the same at every k-point. None of the orders that were searched is one."]}}